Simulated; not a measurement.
{"formula": "Zn4O3S", "space_group": "I-42m", "property": "surface energy and band edges", "of": {"face": "(0 0 1)", "terminations": ["half a plane of Zn, with 2 O at 1.06 Å beneath it as cut", "half a plane of Zn, with OS at 1.28 Å beneath it as cut"]}, "method": {"name": "r²SCAN on a slab, with HSE06 for the band edges that are marked so", "program": "dft", "known_error": "In our tests on ten faces, ionisation energies were on average 0.4 eV off in HSE06 and 0.8 in r²SCAN, and up to 1.1 and 1.7 too low (MgO), and seven faces' affinities 0.3 and 0.4 eV off on average, and up to 0.9 and 1.2; the surface energy is untested."}, "notes": ["The cut leaves half of one plane on each side, and a face that ends in a whole plane can have very different values.", "The cut breaks 13.1 Zn–O (1.98 to 2.01 Å) and 4.4 Zn–S (2.27 Å) bonds per nm², for the two new faces together.", "The slab's two sides differ, so its energy and stress are their means, and any pair of numbers is in the order of the terminations.", "The slab is bare and stoichiometric. A learned potential (PET-OMat) chose its cut and starting positions, from which r²SCAN relaxed it, with its middle held. A reconstruction may have been missed.", "The remaining notes are on the crystal's structure and ground state.", "The gap of an oxide of Zn, Cd, In or tetravalent Sn in r²SCAN is often half the real one."], "values": {"mean_surface_energy_J_per_m2": 1.27, "ionisation_energy_eV": [5.51, 5.69], "electron_affinity_eV": [4.18, 4.36], "ionisation_energy_hse06_eV": [6.06, 6.28], "electron_affinity_hse06_eV": [3.71, 3.93], "mean_tensile_surface_stress_averaged_over_directions_N_per_m": -0.5, "outer_atoms_move_out_from_slab_middle_A": [{"Zn": -0.66}, {"Zn": -0.85}]}, "structure": {"cell": {"a": 4.782, "c": 9.38}, "sites": [["Zn", "8i", 0.2231, 0.2231, 0.1367], ["O", "2a", 0, 0, 0], ["O", "4d", 0, 0.5, 0.25], ["S", "2b", 0, 0, 0.5]], "relaxed_in": "r²SCAN", "starting_structure": "a calculated one from the Open Quantum Materials Database", "slab": {"atoms": 40, "thickness_A": 23.5, "surface_cell": {"a": 4.78, "b": 4.78, "gamma": 90.0}}}, "ground_state": {"method": "r²SCAN", "program": "dft", "energy_above_hull_meV_per_atom": 68, "magnetic_order": "none"}, "run_times": {"this_property": ["The learned potential PET-OMat, first guess at the structure, which DFT may not use (8 atoms): 13 s on 4 vCPUs (AMD EPYC).", "The learned potential PET-OMat, screening and relaxations of candidate slabs, 3 runs (at most 128 atoms): from 54 s (1 face) to 5.7 min (12 faces) on 16 vCPUs (AMD EPYC), summing to 7.6 min.", "r²SCAN relaxation in a fixed cell, 6 runs (cell with vacuum): from 11 s (24 atoms, 16 k-points, 3 steps) to 50 s (80 atoms, 8 k-points, 4 steps) on 16 vCPUs (AMD EPYC), summing to 2.3 min.", "r²SCAN single point, 6 runs (cell with vacuum): from 15 s (40 atoms, 25 k-points) to 54 s (80 atoms, 10 k-points) on 16 vCPUs (AMD EPYC), summing to 2.4 min.", "r²SCAN single point, 8 runs: from 6 s (8 atoms, 128 k-points) to 37 s (32 atoms, 16 k-points, cell with vacuum) on 4 vCPUs (AMD EPYC), summing to 2.6 min.", "r²SCAN single point with band energies, 3 runs (cell with vacuum): from 32 s (40 atoms, 25 k-points, bands at 24 k-points) to 80 s (80 atoms, 10 k-points, bands at 18 k-points) on 16 vCPUs (AMD EPYC), summing to 2.5 min.", "r²SCAN single point with band energies, 2 runs (8 atoms, bands at 1 k-point): 7 s (75 k-points) and 8 s (147 k-points) on 4 vCPUs (AMD EPYC).", "HSE06 single point with band energies (8 atoms, 147 k-points, bands at 1 k-point): 20 s on 16 vCPUs (AMD EPYC).", "HSE06 single point, 3 runs (cell with vacuum): from 27 s (24 atoms, 9 k-points) to 85 s (56 atoms, 3 k-points) on 16 vCPUs (AMD EPYC), summing to 2.6 min.", "Together these used 4.9 vCPU-hours.", "These runs were for 3 cuts of its faces together."]}}